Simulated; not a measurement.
{"formula": "CdTaO3F", "space_group": "P2_1/m", "property": "relaxed structure and formation energy", "method": {"name": "r²SCAN", "program": "dft", "known_error": "On oxides and halides in our tests, it missed measured formation enthalpies by 0.07 eV per atom and volumes by 1% on average. Its competing phases and elements may have used any of our builds. Put on one zero, their energies agreed within 0.13 meV per atom in nine of ten, but about one magnetic run in fifty ended in another state."}, "notes": ["The values with spin–orbit coupling rest on a further run, with no atom moved. All the others leave it out.", "The hull is built from a list of measured and predicted phases of these elements, in the same method. Most of those were relaxed by a learned potential and then loosely by DFT, which in a few left the potential's cell as it was.", "In our tests the cohesive energies of 22 transition metals missed by 0.4 eV per atom on average, and a compound carries its elements' errors in proportion.", "A label such as O1 counts that element's sites, in the structure's order.", "The formation energy is relative to hcp Cd, bcc Ta, O₂ molecules and F₂ molecules.", "Our list of phases has no other structure of this formula, so none was compared.", "In a wide-gap oxide of Ti, V, Nb, Ta, Mo or W, the gap in r²SCAN is typically 0 to 15% below the measured edge of absorption, by our tests."], "values": {"formation_energy_eV_per_atom": -2.662, "energy_above_hull_meV_per_atom": 24, "cohesive_energy_eV_per_atom": 5.73, "band_gap_eV": 4.35, "gap_is_direct": false, "least_direct_gap_eV": 4.42, "density_g_per_cm3": 7.23, "volume_Å3_per_atom": 13.79, "magnetic_order": "none", "formation_energy_with_spin_orbit_eV_per_atom": -2.658, "band_gap_with_spin_orbit_eV": 4.34, "least_direct_gap_with_spin_orbit_eV": 4.41, "dimensions_of_bonding": 3, "is_polar": false, "nearest_neighbours_Å": {"Ta–O": 1.78, "Ta–F": 2.09, "Cd–O": 2.12}, "neighbours": {"Cd": "4 O (1 at 2.12, 1 at 2.25 and 2 at 2.38 Å) and 2 F at 2.37 Å [CdO₄F₂ octahedron, uneven bonds, angles 74 to 105°]", "Ta": "5 O (4 at 1.78 to 1.97 and 1 at 2.34 Å) and 1 F at 2.09 Å [TaO₅F octahedron, uneven bonds, angles 73 to 105°]", "O1": "1 Ta at 1.91 Å and 3 Cd (1 at 2.25 and 2 at 2.38 Å)", "O2": "1 Ta at 1.78 Å and 1 Cd at 2.12 Å (Ta–O–Cd 166°)", "O3": "3 Ta (2 at 1.97 and 1 at 2.34 Å, the nearest two 145° apart)", "F": "1 Ta at 2.09 Å and 2 Cd at 2.37 Å"}, "shortest_distances_of_other_pairs_Å": {"Cd–Cd": 3.42, "Ta–Ta": 3.47, "Cd–Ta": 3.66}, "lowest_mixture_of_other_formulas": [{"formula": "CdTa2O6", "space_group": "Pbcn", "share_of_atoms": 0.75, "formation_energy_eV_per_atom": -2.75, "structure_is_from": "the Materials Project"}, {"formula": "CdF2", "space_group": "Fm-3m", "share_of_atoms": 0.25, "formation_energy_eV_per_atom": -2.495, "structure_is_from": "the Materials Project"}], "energy_above_that_mixture_meV_per_atom": 24}, "structure": {"cell": {"a": 6.642, "b": 3.766, "c": 7.044, "beta": 110.05}, "sites": [["Cd", "2e", 0.1266, 0.25, 0.2092], ["Ta", "2e", 0.3468, 0.25, 0.7946], ["O", "2e", 0.1063, 0.25, 0.8841], ["O", "2e", 0.2121, 0.25, 0.5288], ["O", "2e", 0.5765, 0.25, 0.1323], ["F", "2e", 0.6474, 0.25, 0.7617]], "relaxed_in": "r²SCAN", "before_relaxation": {"source": "a calculated one from the Open Quantum Materials Database", "space_group": "P-1", "cell": {"a": 3.764, "b": 6.602, "c": 7.048, "alpha": 67.48, "beta": 89.26, "gamma": 89.19}, "sites": [["Cd", "2i", 0.2464, 0.3591, 0.2116], ["Ta", "2i", 0.2511, 0.1654, 0.7918], ["O", "2i", 0.2479, 0.4011, 0.8853], ["O", "2i", 0.249, 0.9184, 0.1332], ["O", "2i", 0.254, 0.3209, 0.5211], ["F", "2i", 0.2552, 0.8735, 0.7377]]}}, "notes_on_the_results": {"notes": ["DFT reaches this structure both by itself and after a learned potential has taken the relaxation's first steps. No distortion of lower symmetry was looked for, except any that an order of spins or orbitals brings, so the crystal may be unstable against one.", "The crystal's relaxation began in space group P-1 with 12 atoms in the primitive cell, and ended within 0.03 Å of the higher symmetry of space group P2_1/m.", "Through its 4 O and 2 F, Cd shares edges with 4 Cd, and corners with 6 Ta. Through its 5 O and 1 F, Ta shares edges with 2 Ta, and corners with 6 Cd and 2 Ta (Ta–O–Ta 145°).", "No moments survive from a start with parallel spins.", "The band gap is indirect, from a point near k = (0.4, 0, 0.19) to Γ. The least direct gap lies at Γ. Here k is in the reciprocal axes of the conventional cell."]}, "run_times": {"relaxation_and_ground_state": ["The learned potential PET-MAD, first guess at the structure, which DFT may not use (12 atoms): 10 s on 4 vCPUs (Intel Xeon).", "r²SCAN single point, 3 runs (12 atoms): from 9 s (36 k-points) to 24 s (54 k-points, spin-polarised) on 4 vCPUs (Intel Xeon), summing to 48 s.", "r²SCAN relaxation, 3 runs (12 atoms): from 15 s (48 k-points, 7 steps) to 21 s (240 k-points, 2 steps) on 16 vCPUs (Intel Xeon), summing to 53 s.", "r²SCAN single point with band energies (12 atoms, 54 k-points, bands at 203 k-points): 10 s on 16 vCPUs (Intel Xeon).", "r²SCAN single point with band energies, 2 runs (12 atoms, 54 k-points): 20 s (bands at 15 k-points) and 26 s (bands at 45 k-points) on 4 vCPUs (Intel Xeon).", "r²SCAN+SOC single point with band energies (12 atoms, 36 k-points, bands at 13 k-points): 21 s on 16 vCPUs (Intel Xeon).", "Together these used 29 vCPU-minutes."]}}